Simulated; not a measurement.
{"formula": "Nb5Mo4Pd", "space_group": "P4/mmm", "property": "Bader charges", "method": {"name": "r²SCAN, with Bader's analysis of the density", "program": "our DFT code", "known_error": "In our tests on over 100 crystals, our DFT code's and VASP's mean charges of an element differed by 0.01 e in the median, and by about 0.3 e at most, in perchlorates, where our DFT code's match a calculation with all the electrons."}, "notes": ["Sites are numbered by element in the order of the structure's list, and are given only where an element's atoms differ by 0.05 e or more.", "A Bader charge is not an oxidation state: in a salt it's usually smaller, and in an alloy it also counts how the atoms share the space.", "Our own script averages the atoms' charges, and gives any maximum of the density on a bond between two like atoms of a non-metal or metalloid to those atoms.", "Electrons between the atoms, as in an electride, count as an atom's unless the density has a maximum there."], "values": {"mean_charges_e": {"Nb": 0.69, "Mo": -0.58, "Pd": -1.15}, "charges_of_unlike_sites_e": {"Nb1": 0.59, "Nb2": 0.61, "Nb3": 0.82}, "mean_basin_volumes_Å3": {"Nb": 15.0, "Mo": 18.2, "Pd": 19.4}}, "structure": {"cell": {"a": 3.238, "c": 15.952}, "sites": [["Nb", "1a", 0, 0, 0], ["Nb", "2g", 0, 0, 0.2008], ["Nb", "2g", 0, 0, 0.3961], ["Mo", "2h", 0.5, 0.5, 0.1002], ["Mo", "2h", 0.5, 0.5, 0.3029], ["Pd", "1d", 0.5, 0.5, 0.5]], "relaxed_in": "r²SCAN", "starting_structure": "a calculated one from the Alexandria database"}, "ground_state": {"method": "r²SCAN", "program": "our DFT code", "energy_above_hull_meV_per_atom": 48, "magnetic_order": "none"}, "run_times": {"this_property": ["Our DFT code, r²SCAN single point with Bader charges (10 atoms, 512 k-points): 32 s on 4 vCPUs (AMD EPYC)."]}}